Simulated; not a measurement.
{"formula": "Rb3LiNp3S8", "space_group": "R-3m", "property": "altermagnetism and spin splitting", "method": {"name": "r²SCAN+rVV10", "program": "dft", "known_error": "Its classing of a given order agreed with a second analysis for all 137 antiferromagnets in our tests, so it is as sure as the calculated order and structure."}, "notes": ["These values belong to the calculated collinear order, which may well not be the real one, and another order would have others.", "The values leave out spin–orbit coupling.", "The remaining notes are on the crystal's structure and ground state.", "A partly filled 5f shell has several states in r²SCAN, and a calculation can end in one that is up to 0.1 eV per atom above the lowest, with another gap and another ranking of the magnetic orders.", "The moments on neptunium are the spins alone, without the orbital moment, which opposes the spin and is usually as large or larger. The real moments on neptunium, and their order, may be quite different, or they may vanish.", "r²SCAN puts the filled 5f levels of neptunium too high and the empty ones too low, so the real gap may be much wider than r²SCAN's.", "With spin–orbit coupling a gap in r²SCAN+rVV10 is usually too narrow, so it needn't be nearer the real one than the gap without.", "r²SCAN+rVV10 can choose the wrong magnetic order, or give one to a crystal that really has none."], "caution": "The crystal's structure or ground state is in some doubt; see the notes after the results.", "values": {"is_altermagnet": false, "largest_spin_moment_within_a_sphere_μB": 2.92}, "structure": {"cell": {"a": 8.037, "c": 22.838}, "sites": [["Rb", "9d", 0.5, 0, 0.5], ["Li", "3a", 0, 0, 0], ["Np", "9e", 0.5, 0, 0], ["S", "6c", 0, 0, 0.2675], ["S", "18h", 0.1606, 0.8394, 0.6049]], "relaxed_in": "r²SCAN+rVV10", "starting_structure": "a calculated one from the Alexandria database"}, "ground_state": {"method": "r²SCAN+rVV10", "program": "dft", "energy_above_hull_meV_per_atom": 54, "magnetic_order": "antiferromagnetic"}, "notes_on_the_results": {"notes": ["In the calculated order, spins are opposed in 2/3 of the Np–Np pairs at 4.02 Å. The real crystal's pattern can be another.", "It isn't an altermagnet, since a translation takes one spin's atoms to the other's, which makes the two spins' bands the same at every k-point. None of the orders that were searched is one.", "The remaining notes are on the crystal's structure and ground state.", "In its magnetic order, a distortion strains the crystal by up to 0.2% and shifts atoms by up to 0.01 Å, which is averaged out in the structure that is given."]}}